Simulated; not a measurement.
{"formula": "BaMnSe3", "space_group": "C2/c", "property": "refractive index and optical absorption", "method": {"name": "r²SCAN+rVV10 by independent particles, moved to HSE06's gap, without excitons, local fields, phonons or spin–orbit coupling", "program": "dft", "known_error": "We have no test on magnets, and in our tests on 54 other crystals with direct gaps over 1.2 eV, it missed the refractive index measured below the gap by 3% on average."}, "notes": ["In a magnet one shift for all transitions is crude, and those within an ion's own shell, which colour many such crystals, are missing.", "HSE06 can hold up moments and open a false gap in a compound that is really a metal, as many with one d electron or a mixed valence are.", "The onsets share the error of HSE06's gap. In our tests on 44 magnetic insulators of 3d metals, HSE06 missed the measured gap, mostly an edge of absorption, by 0.7 eV on average, and was usually too wide.", "The remaining notes are on the crystal's structure and ground state.", "r²SCAN+rVV10 can choose the wrong magnetic order, or give one to a crystal that really has none."], "caution": "The crystal's structure or ground state is in some doubt; see the notes after the results.", "values": {"refractive_index_at_long_wavelengths": 4.4, "electronic_permittivity": 19.4, "refractive_index_at_589_nm": 3.04, "refractive_index_at_589_nm_by_polarisation": {"at 20° from c": 3.36, "along b": 2.83, "at 27° from a": 2.98}, "birefringence_at_long_wavelengths": 1.057, "birefringence_at_589_nm": 0.529, "abbe_number": null, "onset_of_direct_absorption_at_1_per_μm_eV": 0.22, "onset_above_band_gap_eV": 0.04, "onset_of_direct_absorption_at_10_per_μm_eV": 0.98, "direct_absorption_at_589_nm_per_μm": 48, "efficiency_of_an_ideal_solar_cell_0.5_μm_thick_by_direct_absorption_percent": 1.0}, "structure": {"cell": {"a": 6.941, "b": 11.936, "c": 6.115, "beta": 97.02}, "sites": [["Ba", "4e", 0, 0.3297, 0.25], ["Mn", "4a", 0, 0, 0], ["Se", "4e", 0, 0.8345, 0.25], ["Se", "8f", 0.2476, 0.0797, 0.2839]], "relaxed_in": "r²SCAN+rVV10", "starting_structure": "a calculated one from the Alexandria database"}, "ground_state": {"method": "r²SCAN+rVV10", "program": "dft", "energy_above_hull_meV_per_atom": 26, "magnetic_order": "antiferromagnetic"}, "notes_on_the_results": {"notes": ["Every transition is moved up by 0.06 eV, which makes the least direct gap 0.22 eV, as in HSE06. The band gap in HSE06 is 0.18 eV, and without phonons nothing is absorbed between the two.", "The transition across r²SCAN+rVV10's least direct gap is forbidden or nearly so: its Kane energy 2|p|²/m is under 0.01 eV. The first transition at that point whose mean Kane energy is 1 eV or more lies 2.42 eV higher.", "Some polarisation reaches 1 per μm at 0.22 eV, and at 0.40 eV all of them do, a spread of 0.18 eV. The first polarisation lies at 25° from c and the last at 35° from a, 86° apart.", "Up to 7 eV, the mean ε₂, smoothed, has peaks of 7.7 at 0.5 eV, 14 at 2.0 eV and 6.6 at 5.1 eV.", "Light of 589 nm lies above the direct gap, so the index there is the real part of a complex one, which we haven't tested and which can change fast with the wavelength. The mean index doesn't rise from 656 nm to 486, where it is 3.71 and 2.49, so it has no Abbe number.", "Sunlight (AM1.5G) offers 69.0 mA/cm² above the band gap of 0.18 eV, of which a film 500 nm thick on a mirror, with no reflection at its front, absorbs 68.7. With only the radiative loss of a perfect absorber with that gap, a film's efficiency would be 1.0%.", "The remaining notes are on the crystal's structure and ground state.", "The crystal's relaxation began in space group C2/m with 10 atoms in the primitive cell, and didn't keep that symmetry.", "Calculated moments can open a gap as narrow as this crystal's in one that is really a metal, as r²SCAN's do in TaSe₂, though a real gap may also be wider."]}, "run_times": {"this_property": ["HSE06 single point with band energies, 5 runs (20 atoms, 18 k-points, spin-polarised): from 73 s (bands at 7 k-points) to 1.7 min (bands at 15 k-points) on 32 vCPUs (AMD EPYC), summing to 7.3 min.", "PBEsol+U single point, 6 runs (20 atoms, 6 k-points, spin-polarised): 12 to 15 s each on 4 vCPUs (AMD EPYC), summing to 84 s.", "PBEsol+U search for the lowest filling of the orbitals (20 atoms, 6 k-points, spin-polarised, light settings): 31 s on 4 vCPUs (AMD EPYC).", "HSE06 single point with band energies (20 atoms, 18 k-points, bands at 9 k-points, spin-polarised): 12 min on 32 vCPUs (AMD EPYC).", "r²SCAN+rVV10 single point with independent-particle optics, 2 runs (20 atoms, 80 k-points, spin-polarised): 1.8 min (1 k-point for the optics, 66 empty bands) and 2.4 h (132 empty bands) on 16 vCPUs (AMD EPYC).", "Together these used 50 vCPU-hours."]}}